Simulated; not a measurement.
{"series": "A free film of a compound in the phase monoclinic (P2₁/c) with (011) faces, 8 layers of cations thick, at its crystal's own lattice, with 1 × (HF taken up) on each face of the cell", "what_changes": "the compound", "about": "These values are gathered from the members' own records, and the series may have further members that aren't given here. A pair of members is compared in the methods that have both. The methods disagree on it if two put it in opposite orders, each by more than any stated margin, and it's otherwise too close to tell if one is within that margin. Signs are counted likewise. A percentage is null where the mean size is within the margin. Agreement between methods doesn't show that they're right.", "quantities": [{"quantity": "the mean surface energy of its two faces, against free HF at 0 K, in J/m²", "methods_and_checks": ["Single points, in VASP unless another code is named, on r²SCAN+rVV10 structures that the learned potential PET-MAD searched, at 0 K with static nuclei. One-shot HSE06 is HSE06's energy and levels on r²SCAN+rVV10's orbitals, without self-consistency. It hasn't been checked against measurements. A search with twice the effort, from another seed, found a lower form, by over 0.02 J/m², in 3 of 34 films with an ending or moved ions that keep their phase. The largest gain was 0.09 J/m², or 8% of their mean surface energy. The records give the forms so found, but a film with no such start may have missed as much."], "members": [{"member": "HfO2", "r²SCAN+rVV10": 0.662, "r²SCAN": 0.462, "PBEsol": 0.439, "LDA": 0.53, "one-shot HSE06": 0.381}, {"member": "ZrO2", "r²SCAN+rVV10": 0.603, "r²SCAN": 0.419, "PBEsol": 0.397, "LDA": 0.486, "one-shot HSE06": 0.343}, {"member": "Hf0.5Zr0.5O2", "r²SCAN+rVV10": 0.63, "r²SCAN": 0.439, "PBEsol": 0.417, "LDA": 0.507, "one-shot HSE06": 0.361}], "agreement": {"margin": 0.02, "all methods": {"on_each_member's_sign": {"agree": 3, "disagree": 0}, "on_each_pair's_order": {"agree": 1, "disagree": 0, "too_close_to_tell": 2}}, "r²SCAN against r²SCAN+rVV10": {"on_each_member's_sign": {"agree": 3, "disagree": 0}, "on_each_pair's_order": {"agree": 2, "disagree": 0, "too_close_to_tell": 1}, "mean_difference": -0.192, "mean_absolute_difference_as_percent_of_the_mean_size": 30.3, "mean_absolute_difference_in_changes_between_members_as_percent_of_their_mean_size": 27.1}, "PBEsol against r²SCAN+rVV10": {"on_each_member's_sign": {"agree": 3, "disagree": 0}, "on_each_pair's_order": {"agree": 2, "disagree": 0, "too_close_to_tell": 1}, "mean_difference": -0.214, "mean_absolute_difference_as_percent_of_the_mean_size": 33.9, "mean_absolute_difference_in_changes_between_members_as_percent_of_their_mean_size": 28.8}, "LDA against r²SCAN+rVV10": {"on_each_member's_sign": {"agree": 3, "disagree": 0}, "on_each_pair's_order": {"agree": 3, "disagree": 0}, "mean_difference": -0.124, "mean_absolute_difference_as_percent_of_the_mean_size": 19.6, "mean_absolute_difference_in_changes_between_members_as_percent_of_their_mean_size": 25.4}, "one-shot HSE06 against r²SCAN+rVV10": {"on_each_member's_sign": {"agree": 3, "disagree": 0}, "on_each_pair's_order": {"agree": 1, "disagree": 0, "too_close_to_tell": 2}, "mean_difference": -0.27, "mean_absolute_difference_as_percent_of_the_mean_size": 42.7, "mean_absolute_difference_in_changes_between_members_as_percent_of_their_mean_size": 35.6}}}, {"quantity": "the film's energy over the compound's usual crystal, against free HF at 0 K, in meV per cation", "methods_and_checks": ["Single points, in VASP unless another code is named, on r²SCAN+rVV10 structures that the learned potential PET-MAD searched, at 0 K with static nuclei. One-shot HSE06 is HSE06's energy and levels on r²SCAN+rVV10's orbitals, without self-consistency. It hasn't been checked against measurements. A search with twice the effort, from another seed, found a lower form, by over 0.02 J/m², in 3 of 34 films with an ending or moved ions that keep their phase. The largest gain was 0.09 J/m², or 8% of their mean surface energy. The records give the forms so found, but a film with no such start may have missed as much."], "members": [{"member": "HfO2", "r²SCAN+rVV10": 192.4, "r²SCAN": 134.4, "PBEsol": 127.6, "LDA": 154.0, "one-shot HSE06": 110.9}, {"member": "ZrO2", "r²SCAN+rVV10": 178.4, "r²SCAN": 123.9, "PBEsol": 117.5, "LDA": 143.9, "one-shot HSE06": 101.6}, {"member": "Hf0.5Zr0.5O2", "r²SCAN+rVV10": 184.9, "r²SCAN": 128.7, "PBEsol": 122.3, "LDA": 148.8, "one-shot HSE06": 105.8}], "agreement": {"margin": 3.0, "all methods": {"on_each_member's_sign": {"agree": 3, "disagree": 0}, "on_each_pair's_order": {"agree": 3, "disagree": 0}}, "r²SCAN against r²SCAN+rVV10": {"on_each_member's_sign": {"agree": 3, "disagree": 0}, "on_each_pair's_order": {"agree": 3, "disagree": 0}, "mean_difference": -56.2, "mean_absolute_difference_as_percent_of_the_mean_size": 30.4, "mean_absolute_difference_in_changes_between_members_as_percent_of_their_mean_size": 25.0}, "PBEsol against r²SCAN+rVV10": {"on_each_member's_sign": {"agree": 3, "disagree": 0}, "on_each_pair's_order": {"agree": 3, "disagree": 0}, "mean_difference": -62.8, "mean_absolute_difference_as_percent_of_the_mean_size": 33.9, "mean_absolute_difference_in_changes_between_members_as_percent_of_their_mean_size": 27.9}, "LDA against r²SCAN+rVV10": {"on_each_member's_sign": {"agree": 3, "disagree": 0}, "on_each_pair's_order": {"agree": 3, "disagree": 0}, "mean_difference": -36.3, "mean_absolute_difference_as_percent_of_the_mean_size": 19.6, "mean_absolute_difference_in_changes_between_members_as_percent_of_their_mean_size": 27.9}, "one-shot HSE06 against r²SCAN+rVV10": {"on_each_member's_sign": {"agree": 3, "disagree": 0}, "on_each_pair's_order": {"agree": 3, "disagree": 0}, "mean_difference": -79.1, "mean_absolute_difference_as_percent_of_the_mean_size": 42.7, "mean_absolute_difference_in_changes_between_members_as_percent_of_their_mean_size": 33.6}}}, {"quantity": "the film's gap, in eV", "methods_and_checks": ["Single points, in VASP unless another code is named, on r²SCAN+rVV10 structures that the learned potential PET-MAD searched, at 0 K with static nuclei. One-shot HSE06 is HSE06's energy and levels on r²SCAN+rVV10's orbitals, without self-consistency. The crystals' ionisation energies in HSE06, one-shot or self-consistent, against 9 from photoemission on oxides and GaN: 7% off on average (our mark is 10%), and 3 are too large in size; the changes between them are 71% off (mark 50%), and 24 of 27 go the right way. This missed our marks. A search with twice the effort, from another seed, found a lower form, by over 0.02 J/m², in 3 of 34 films with an ending or moved ions that keep their phase. The largest gain was 0.09 J/m², or 8% of their mean surface energy. The records give the forms so found, but a film with no such start may have missed as much. With hydrogen on the faces, the levels depend on which of several nearly tied arrangements is lowest. In 33 of our first 94 watered films with several forms, those within 0.1 eV of each other differed by over 0.5 eV in the vacuum's step, and by up to 1.9 eV, or 30% of an ionisation energy. One-shot gaps are wider than self-consistent ones by 10% in TiO2, 32% in CeO2, and within 5% of them in our other compounds that had both."], "members": [{"member": "HfO2", "r²SCAN+rVV10": 4.7, "one-shot HSE06": 5.91}, {"member": "ZrO2", "r²SCAN+rVV10": 4.28, "one-shot HSE06": 5.47}, {"member": "Hf0.5Zr0.5O2", "r²SCAN+rVV10": 4.39, "one-shot HSE06": 5.59}], "agreement": {"margin": 0.05, "one-shot HSE06 against r²SCAN+rVV10": {"on_each_member's_sign": {"agree": 3, "disagree": 0}, "on_each_pair's_order": {"agree": 3, "disagree": 0}, "mean_difference": 1.2, "mean_absolute_difference_as_percent_of_the_mean_size": 26.9, "mean_absolute_difference_in_changes_between_members_as_percent_of_their_mean_size": 4.8}}}, {"quantity": "the crystal's ionisation energy through the film's faces, as their mean, in eV", "methods_and_checks": ["Single points, in VASP unless another code is named, on r²SCAN+rVV10 structures that the learned potential PET-MAD searched, at 0 K with static nuclei. One-shot HSE06 is HSE06's energy and levels on r²SCAN+rVV10's orbitals, without self-consistency. The crystals' ionisation energies in HSE06, one-shot or self-consistent, against 9 from photoemission on oxides and GaN: 7% off on average (our mark is 10%), and 3 are too large in size; the changes between them are 71% off (mark 50%), and 24 of 27 go the right way. This missed our marks. A search with twice the effort, from another seed, found a lower form, by over 0.02 J/m², in 3 of 34 films with an ending or moved ions that keep their phase. The largest gain was 0.09 J/m², or 8% of their mean surface energy. The records give the forms so found, but a film with no such start may have missed as much. With hydrogen on the faces, the levels depend on which of several nearly tied arrangements is lowest. In 33 of our first 94 watered films with several forms, those within 0.1 eV of each other differed by over 0.5 eV in the vacuum's step, and by up to 1.9 eV, or 30% of an ionisation energy. One-shot gaps are wider than self-consistent ones by 10% in TiO2, 32% in CeO2, and within 5% of them in our other compounds that had both."], "members": [{"member": "HfO2", "r²SCAN+rVV10": 7.62, "one-shot HSE06": 8.36}, {"member": "ZrO2", "r²SCAN+rVV10": 7.58, "one-shot HSE06": 8.31}, {"member": "Hf0.5Zr0.5O2", "r²SCAN+rVV10": 7.6, "one-shot HSE06": 8.33}], "agreement": {"margin": 0.05, "one-shot HSE06 against r²SCAN+rVV10": {"on_each_member's_sign": {"agree": 3, "disagree": 0}, "on_each_pair's_order": {"agree": 0, "disagree": 0, "too_close_to_tell": 3}, "mean_difference": 0.733, "mean_absolute_difference_as_percent_of_the_mean_size": 9.6, "mean_absolute_difference_in_changes_between_members_as_percent_of_their_mean_size": null}}}, {"quantity": "the energy of the change from the bare film, against free HF at 0 K, in eV for each (HF taken up)", "methods_and_checks": ["Single points, in VASP unless another code is named, on r²SCAN+rVV10 structures that the learned potential PET-MAD searched, at 0 K with static nuclei. One-shot HSE06 is HSE06's energy and levels on r²SCAN+rVV10's orbitals, without self-consistency. It hasn't been checked against measurements. A search with twice the effort, from another seed, found a lower form, by over 0.02 J/m², in 3 of 34 films with an ending or moved ions that keep their phase. The largest gain was 0.09 J/m², or 8% of their mean surface energy. The records give the forms so found, but a film with no such start may have missed as much."], "members": [{"member": "HfO2", "r²SCAN+rVV10": -3.076, "r²SCAN": -3.0, "PBEsol": -2.781, "LDA": -3.03, "one-shot HSE06": -2.869}, {"member": "ZrO2", "r²SCAN+rVV10": -2.838, "r²SCAN": -2.771, "PBEsol": -2.589, "LDA": -2.848, "one-shot HSE06": -2.706}, {"member": "Hf0.5Zr0.5O2", "r²SCAN+rVV10": -2.951, "r²SCAN": -2.88, "PBEsol": -2.679, "LDA": -2.932, "one-shot HSE06": -2.783}], "agreement": {"margin": 0.03, "all methods": {"on_each_member's_sign": {"agree": 3, "disagree": 0}, "on_each_pair's_order": {"agree": 3, "disagree": 0}}, "r²SCAN against r²SCAN+rVV10": {"on_each_member's_sign": {"agree": 3, "disagree": 0}, "on_each_pair's_order": {"agree": 3, "disagree": 0}, "mean_difference": 0.0713, "mean_absolute_difference_as_percent_of_the_mean_size": 2.4, "mean_absolute_difference_in_changes_between_members_as_percent_of_their_mean_size": 3.8}, "PBEsol against r²SCAN+rVV10": {"on_each_member's_sign": {"agree": 3, "disagree": 0}, "on_each_pair's_order": {"agree": 3, "disagree": 0}, "mean_difference": 0.272, "mean_absolute_difference_as_percent_of_the_mean_size": 9.2, "mean_absolute_difference_in_changes_between_members_as_percent_of_their_mean_size": 19.3}, "LDA against r²SCAN+rVV10": {"on_each_member's_sign": {"agree": 3, "disagree": 0}, "on_each_pair's_order": {"agree": 3, "disagree": 0}, "mean_difference": 0.0183, "mean_absolute_difference_as_percent_of_the_mean_size": 0.8, "mean_absolute_difference_in_changes_between_members_as_percent_of_their_mean_size": 23.5}, "one-shot HSE06 against r²SCAN+rVV10": {"on_each_member's_sign": {"agree": 3, "disagree": 0}, "on_each_pair's_order": {"agree": 3, "disagree": 0}, "mean_difference": 0.169, "mean_absolute_difference_as_percent_of_the_mean_size": 5.7, "mean_absolute_difference_in_changes_between_members_as_percent_of_their_mean_size": 31.5}}}, {"quantity": "the mean surface stress, in N/m", "methods_and_checks": ["Single points, in VASP unless another code is named, on r²SCAN+rVV10 structures that the learned potential PET-MAD searched, at 0 K with static nuclei. One-shot HSE06 is HSE06's energy and levels on r²SCAN+rVV10's orbitals, without self-consistency. It hasn't been checked against measurements. A search with twice the effort, from another seed, found a lower form, by over 0.02 J/m², in 3 of 34 films with an ending or moved ions that keep their phase. The largest gain was 0.09 J/m², or 8% of their mean surface energy. The records give the forms so found, but a film with no such start may have missed as much."], "members": [{"member": "HfO2", "r²SCAN+rVV10": 0.03}, {"member": "ZrO2", "r²SCAN+rVV10": -0.1}, {"member": "Hf0.5Zr0.5O2", "r²SCAN+rVV10": -0.05}]}]}